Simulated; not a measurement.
{"formula": "CsOsWO6", "space_group": "Imma", "property": "magnetic ground state among collinear orders", "method": {"name": "r²SCAN", "program": "dft", "known_error": "On insulators without a U in our tests, it told rightly whether a magnet has a net moment or is an antiferromagnet in 124 of 135, missed measured ordered moments by 0.4 μB on average, and gave an order to 9 of 22 that really have none. Its competing phases and elements may have used any of our builds. Put on one zero, their energies agreed within 0.13 meV per atom in nine of ten, but about one magnetic run in fifty ended in another state."}, "notes": ["The moments are spins alone, and a site's is that within a sphere whose radius is about 0.4 of its atom's shortest bond. That holds only a third to three quarters of a 4d or 5d ion's spin.", "A label such as O3 counts that element's sites, in the structure's order.", "The values with spin–orbit coupling rest on a further run, with no atom moved and the spins started along c. All the others leave it out.", "With spin–orbit coupling a gap in r²SCAN is usually too narrow, so it needn't be nearer the real one than the gap without.", "The magnetic orders were compared without spin–orbit coupling, which is strong on Os, and can change which is lowest."], "caution": "Some of these results are doubtful; see the notes after them.", "values": {"magnetic_order": "antiferromagnetic", "kind_of_order_is_decided_in_this_method": true, "net_moment_μB_per_formula_unit": 0.0, "site_moments_μB": {"Os": [1.13, -1.13], "O3": [0.07, -0.07]}, "with_spin_orbit": {"sizes_of_spin_moments_μB": {"Os": 1.08}, "net_spin_moment_μB_per_formula_unit": 0.07}, "without_it_on_the_same_k_points": {"sizes_of_spin_moments_μB": {"Os": 1.14}, "net_spin_moment_μB_per_formula_unit": 0.0}, "list_of_orders": [{"order": "the ground state's order (spins opposed in all of the Os–Os pairs at 3.63 Å, all at 6.29 Å and none at 7.29 Å)", "energy_meV_per_magnetic_atom": -82}, {"order": "spins opposed in all of the Os–Os pairs at 3.63 Å, half at 6.29 Å and all at 7.29 Å", "energy_meV_per_magnetic_atom": -78}, {"order": "spins opposed in all of the Os–Os pairs at 3.63 Å, none at 6.29 Å and none at 7.29 Å", "energy_meV_per_magnetic_atom": -75}, {"order": "spins opposed in half of the Os–Os pairs at 3.63 Å, half at 6.29 Å and all at 7.29 Å", "energy_meV_per_magnetic_atom": -58}, {"order": "parallel spins", "energy_meV_per_magnetic_atom": 0}]}, "structure": {"cell": {"a": 7.207, "b": 7.292, "c": 10.299}, "sites": [["Cs", "4e", 0, 0.25, 0.6208], ["Os", "4c", 0.25, 0.25, 0.25], ["W", "4a", 0, 0, 0], ["O", "4e", 0, 0.25, 0.3093], ["O", "4e", 0, 0.25, 0.938], ["O", "16j", 0.1875, 0.0639, 0.1211]], "relaxed_in": "r²SCAN", "starting_structure": "a calculated one from the Alexandria database"}, "ground_state": {"method": "r²SCAN", "program": "dft", "energy_above_hull_meV_per_atom": 0}, "notes_on_the_results": {"notes": ["By their coarse meshes of k-points, the list's energies can be several meV off.", "Spins are opposed in all of the Os–Os pairs at 3.60 Å. The spins form alternating (101) layers, 3.0 Å apart. The pairs that O bridges at over 140° are Os–O–Os at 3.60 Å (143°), all opposed.", "This is the lowest state found from 11 collinear starts. The list's distances and energies, per Os, are from rougher runs with fewer k-points, on the structure relaxed from parallel spins. With the two compared states relaxed and with the full k-points, this state lies 119 meV per Os below parallel spins. The list leaves out further states, from −58 up. In the list, the state at 0 is a metal.", "Without a U, the gap in r²SCAN of a compound with moments on an open d shell can be several times too narrow."]}}